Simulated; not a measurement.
{"formula": "LuCr2Si2", "space_group": "I4/mmm", "property": "magnetic moments under pressure", "method": {"name": "r²SCAN, from cells of slightly less and more volume with the shape and atoms relaxed, at 0 K", "program": "dft", "known_error": "In our tests of r²SCAN on three strongly magnetic metals, the net moment's fall with pressure was within 12% of the measured one in two of them, but three times too small in YFe₂, and in 29 crystals whose d ln m/d ln V was 1 or more, another meta-GGA found no magnetic order in half, and typically differed by a factor of two in the rest."}, "notes": ["r²SCAN can give V, Cr or Mn moments that are too large, or that the real metal lacks, and may then make it far too soft. In one test, on ten metals in which a third or more of the atoms were of those elements and had at least 1 μB, three bulk moduli were 24 to 43% below the measured ones, and the rest within 18%.", "The remaining notes are on the crystal's structure and ground state.", "r²SCAN can give a metal moments that are too large, or that the real one lacks, and can choose the wrong order.", "r²SCAN's large moments on Cr made several metals' volumes over 5% too large in our tests."], "structure": {"cell": {"a": 3.907, "c": 10.648}, "sites": [["Lu", "2a", 0, 0, 0], ["Cr", "4d", 0, 0.5, 0.25], ["Si", "4e", 0, 0, 0.3899]], "relaxed_in": "r²SCAN", "starting_structure": "a calculated one from the Materials Project"}, "values": {"log_moment_slope_with_log_volume": 1.24, "hydrostatic_bulk_modulus_GPa": 104}, "ground_state": {"method": "r²SCAN", "program": "dft", "energy_above_hull_meV_per_atom": 0, "magnetic_order": "antiferromagnetic"}, "notes_on_the_results": {"notes": ["With 2% less and more volume (steps of 0.02 in ln V), and the shape and atoms relaxed, in the same magnetic order, the pressure changes by +2.17 and −1.99 GPa, which is a bulk modulus of 104 GPa. Each 1% of volume changes a by 0.37% and c by 0.25%.", "The integral of the spin density's size, which is 1.35 μB per atom, changes by −2.54% when squeezed and by +2.43% when stretched, so d ln m/d ln V is 1.24."]}, "run_times": {"this_property": ["r²SCAN relaxation in a fixed cell, 5 runs (5 atoms, 1,125 k-points, spin-polarised): from 11 s (2 steps) to 16 s (3 steps) on 16 vCPUs (AMD EPYC), summing to 66 s."]}}